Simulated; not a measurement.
{"formula": "CrPdPt6", "space_group": "P4/mmm", "property": "relaxed structure and formation energy", "method": {"name": "r²SCAN", "program": "dft", "known_error": "On magnetic metals in our tests, it missed measured formation enthalpies by 0.08 eV per atom and volumes by 2% on average. Its competing phases and elements may have used any of our builds. Put on one zero, their energies agreed within 0.13 meV per atom in nine of ten, but about one magnetic run in fifty ended in another state."}, "notes": ["A learned potential took the relaxation's first steps, and DFT finished it. No distortion of lower symmetry was looked for, except any that an order of spins or orbitals brings, so the crystal may be unstable against one.", "The values with spin–orbit coupling rest on a further run, with no atom moved and the spins started along c. All the others leave it out.", "The hull is built from a list of measured and predicted phases of these elements, in the same method. Most of those were relaxed by a learned potential and then loosely by DFT, which in a few left the potential's cell as it was.", "In our tests the cohesive energies of 22 transition metals missed by 0.4 eV per atom on average, and a compound carries its elements' errors in proportion.", "The states at the Fermi level are averaged over about 0.1 eV.", "A label such as Pt1 counts that element's sites, in the structure's order.", "The formation energy is relative to antiferromagnetic bcc Cr, fcc Pd (ferromagnetic in r²SCAN, unlike the real metal; the moments lower that metal by about 10 meV per Pd atom) and fcc Pt.", "Our list of phases has no other structure of this formula, so none was compared.", "r²SCAN puts the magnetic metals Cr, Fe and Co too low in energy beside many of their compounds, so one that has been made can seem unstable, most of all where that element is among its competing phases. In our tests, the formation energies of CoSb, Co₂P, Zr₂Co, HfCo₂, FeGe, FeSi and Cr₃Si lay about 0.1 to 0.2 eV per atom above measured ones, but those of Pt's alloys with Cr or Fe (CrPt₃, FePt, FePt₃ and Fe₃Pt) lay about as far below.", "r²SCAN can give a metal moments that are too large, or that the real one lacks, and can choose the wrong order."], "values": {"formation_energy_eV_per_atom": -0.202, "energy_above_hull_meV_per_atom": 0, "cohesive_energy_eV_per_atom": 5.41, "band_gap_eV": 0.0, "states_at_fermi_level_per_eV_per_atom": 1.25, "unenhanced_sommerfeld_coefficient_mJ_per_K2_per_mol_of_atoms": 2.95, "density_g_per_cm3": 18.42, "volume_Å3_per_atom": 14.98, "magnetic_order": "antiferromagnetic", "kind_of_order_is_decided_in_this_method": true, "net_moment_μB_per_formula_unit": 0.0, "formation_energy_with_spin_orbit_eV_per_atom": -0.193, "band_gap_with_spin_orbit_eV": 0.0, "states_at_fermi_level_with_spin_orbit_per_eV_per_atom": 1.26, "dimensions_of_bonding": 3, "is_polar": false, "nearest_neighbours_Å": {"Cr–Pt": 2.73, "Pt–Pt": 2.73, "Pd–Pt": 2.76}, "neighbours": {"Cr": "12 Pt (8 at 2.73 and 4 at 2.76 Å) [cuboctahedron]", "Pd": "12 Pt (4 at 2.76 and 8 at 2.81 Å) [cuboctahedron]", "Pt1": "8 Pt at 2.73 Å and 4 Cr at 2.76 Å [cuboctahedron]", "Pt2": "4 Pd at 2.76 Å and 8 Pt at 2.81 Å [cuboctahedron]", "Pt3": "2 Cr at 2.73 Å, 8 Pt (2 at 2.73, 4 at 2.76 and 2 at 2.81 Å) and 2 Pd at 2.81 Å [cuboctahedron]"}, "shortest_distances_of_other_pairs_Å": {"Cr–Cr": 3.91, "Pd–Pd": 3.91, "Cr–Pd": 3.92}, "lowest_mixture_of_other_formulas": [{"formula": "CrPd2Pt5", "space_group": "I4/mmm", "share_of_atoms": 0.5, "formation_energy_eV_per_atom": -0.201, "structure_is_by_analogy": true}, {"formula": "CrPt8", "space_group": "I4/mmm", "share_of_atoms": 0.375, "formation_energy_eV_per_atom": -0.17, "structure_is_by_analogy": true}, {"formula": "CrPt5", "space_group": "Cmmm", "share_of_atoms": 0.125, "formation_energy_eV_per_atom": -0.239, "structure_is_from": "Alexandria"}], "energy_above_that_mixture_meV_per_atom": -8}, "structure": {"cell": {"a": 3.91, "c": 7.836}, "sites": [["Cr", "1a", 0, 0, 0], ["Pd", "1b", 0, 0, 0.5], ["Pt", "1c", 0.5, 0.5, 0], ["Pt", "1d", 0.5, 0.5, 0.5], ["Pt", "4i", 0, 0.5, 0.243]], "relaxed_in": "r²SCAN", "before_relaxation": {"source": "a calculated one from the Open Quantum Materials Database", "space_group": "P4/mmm", "cell": {"a": 3.935, "c": 7.883}, "sites": [["Cr", "1a", 0, 0, 0], ["Pd", "1b", 0, 0, 0.5], ["Pt", "1c", 0.5, 0.5, 0], ["Pt", "1d", 0.5, 0.5, 0.5], ["Pt", "4i", 0, 0.5, 0.2417]]}}, "notes_on_the_results": {"notes": ["The relaxed crystal is itself among the listed phases, one from Alexandria."]}, "run_times": {"relaxation_and_ground_state": ["The learned potential PET-OMat, first guess at the structure, which DFT may not use (8 atoms): 10 s on 4 vCPUs (AMD EPYC).", "r²SCAN single point, 11 runs: from 10 s (8 atoms, 384 k-points, light settings) to 34 s (8 atoms, 810 k-points, spin-polarised) on 4 vCPUs (AMD EPYC), summing to 3.8 min.", "r²SCAN single point, 3 runs (16 atoms, spin-polarised): from 14 s (192 k-points, light settings) to 22 s (392 k-points) on 16 vCPUs (AMD EPYC), summing to 58 s.", "r²SCAN relaxation, 3 runs (spin-polarised): from 12 s (8 atoms, 294 k-points, 5 steps) to 24 s (16 atoms, 392 k-points, 4 steps) on 16 vCPUs (AMD EPYC), summing to 51 s.", "r²SCAN single point with band energies (16 atoms, 392 k-points, bands at 99 k-points, spin-polarised): 33 s on 16 vCPUs (AMD EPYC).", "r²SCAN single point with density of states (16 atoms, 72 k-points, 576-point k-mesh for the density of states, spin-polarised): 18 s on 16 vCPUs (AMD EPYC).", "r²SCAN+SOC single point with density of states (16 atoms, 72 k-points, 576-point k-mesh for the density of states): 63 s on 16 vCPUs (AMD EPYC).", "Together these used 75 vCPU-minutes."]}}